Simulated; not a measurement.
{"formula": "Pb2Cu2Cl7", "space_group": "C2/m", "property": "band gap", "method": {"name": "HSE06, without phonons or spin–orbit coupling, but for the values that name the coupling", "program": "dft", "known_error": "In our tests on 44 magnetic insulators of 3d metals, HSE06 missed the measured gap, mostly an edge of absorption, by 0.7 eV on average, and was usually too wide."}, "notes": ["The least direct gap is taken within one spin.", "HSE06's band edges were sought on its k-mesh, at points where the ground state's bands lie at or near their edges, and where its own levels pointed to a narrower gap. So a place that symmetry doesn't fix is usually taken from those bands, and is only rough.", "That is with the moments along c, and is only an estimate, since a magnet's band edges may be other states in the two methods.", "Coordinates of k are in the reciprocal axes of the conventional cell.", "The remaining notes are on the crystal's structure and ground state.", "r²SCAN binds monovalent Cu in halides too weakly against divalent Cu and the metal, by 0.3 to 0.5 eV for each Cu atom in our tests against measurement. So it makes the real CuCl, CuBr and CuI unstable, and halides with less Cu too stable.", "r²SCAN+rVV10 can choose the wrong magnetic order, or give one to a crystal that really has none."], "caution": "The crystal's structure or ground state is in some doubt; see the notes after the results.", "structure": {"cell": {"a": 8.948, "b": 10.493, "c": 6.458, "beta": 98.92}, "sites": [["Pb", "4g", 0, 0.2807, 0], ["Cu", "4i", 0.2427, 0, 0.4486], ["Cl", "2c", 0, 0, 0.5], ["Cl", "4i", 0.3703, 0, 0.7827], ["Cl", "8j", 0.2226, 0.3197, 0.7337]], "relaxed_in": "r²SCAN+rVV10", "starting_structure": "a calculated one from the Alexandria database"}, "values": {"band_gap_eV": 1.03, "gap_type": "indirect", "valence_top_at": "zone-boundary point k = (0, 1, 0)", "conduction_bottom_at": "near k = (0.75, 0, −0.24)", "least_direct_gap_eV": 1.07, "least_direct_gap_at": "near k = (0.75, 0, −0.24)", "band_gap_with_spin_orbit_eV": 1.02, "sizes_of_the_largest_moments_within_atomic_spheres_μB": {"Cu": 0.36, "Cl": 0.11}}, "ground_state": {"method": "r²SCAN+rVV10", "program": "dft", "energy_above_hull_meV_per_atom": 87, "band_gap_eV": 0.24, "band_gap_with_spin_orbit_eV": 0.23, "magnetic_order": "ferromagnetic", "kind_of_order_is_decided_in_this_method": false}, "notes_on_the_results": {"notes": ["Both edges belong to the minority spin.", "The gap with spin–orbit coupling is HSE06's, less the 0.01 eV that the coupling takes from the gap in r²SCAN+rVV10 on this structure.", "The coupling changes the ground state's gap by at most a third, and on average narrows its direct gaps by under a third of the least one, so the bands are taken not to be inverted by it.", "The remaining notes are on the crystal's structure and ground state.", "The magnetic order is undecided, since the lowest states are too close to rank with confidence.", "The gap depends on the order: in r²SCAN+rVV10 and on the same k-points, another state, with opposed spins and no net moment, has a gap that is 0.14 eV wider."]}, "run_times": {"this_property": ["HSE06 single point with band energies, 2 runs (11 atoms, 24 k-points, spin-polarised): 27 s (bands at 10 k-points) and 40 s (bands at 6 k-points) on 16 vCPUs."]}}